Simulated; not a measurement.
{"series": "Impurities in place of O at interface 1, in a stack of amorphous Al₂O₃ between TaN(001) electrodes with 4.8 more O per nm², by the element", "what_changes": "the element", "about": "These values are gathered from the members' own records, and the series may have further members that aren't given here. A pair of members is compared in the methods that have both. The methods disagree on it if two put it in opposite orders, each by more than any stated margin, and it's otherwise too close to tell if one is within that margin. Signs are counted likewise. A percentage is null where the mean size is within the margin. Agreement between methods doesn't show that they're right.", "quantities": [{"quantity": "the formation energy at the electrode's Fermi level, with atoms from their elements, in eV", "methods_and_checks": ["Plane-wave PAW DFT, with waves that fade out about a cutoff of 510 eV and end at 561, a shifted 2×2×1 k-mesh and 0.2 eV of Gaussian smearing, extrapolated to none. The meta-GGA r²SCAN relaxed all the atoms, and so did the screened hybrid HSE06 for a defect that was put over 3.5 Å into the oxide. The other values, with the meta-GGA LAK's and the GGA PBEsol's, are single points on r²SCAN's structures. Each functional's last run had a search for lower electronic states, and a free spin unless a note says otherwise. A hybrid gives the oxide the widest gap of these, and is the least suited to the metal. Against 10 measured barriers for electrons, in stacks with stoichiometric interfaces, HSE06 was 1.34 eV off on average (42% of their size), mostly too low. That failed our check, as it did no better between like cases than predicting no change. Against 8 measured barriers for electrons, in stacks with oxidised interfaces, HSE06 was 0.80 eV off on average (25% of their size), mostly too low. That failed our check, as it did no better between like cases than predicting no change. A defect's shift of the barrier had the measured sign in 9 of 9 cases in HSE06, as a median over sites, though 7 of those medians were under 0.1 eV. No formation energy or size of a shift was checked. The cell is neutral, so any charge on the defect comes from the electrodes, whose Fermi level sets it. Every value is for this cell's 8.0 × 10¹³ defects per cm², with no correction to a lone defect. Inside the oxide that density favours smaller charges, lowers a positive defect's levels and raises a negative one's. No value has vibrations or temperature. In r²SCAN this glass's bands lie about 0.4 eV higher in its middle than near its faces, which a charged defect feels, and which the given edges average out. The site lies 2.0 Å from the electrode's outer plane at interface 1, where O190 had two Al and one Ta."], "members": [{"member": "C", "note": "The defect's forces on r²SCAN's structure reach 0.7 eV/Å in PBEsol, so a relaxation of its own would lower that energy.", "HSE06": 6.74, "LAK": 6.76, "r²SCAN": 6.78, "PBEsol": 6.89}, {"member": "Cl", "HSE06": 3.56, "LAK": 3.89, "r²SCAN": 3.68, "PBEsol": 3.44}, {"member": "F", "HSE06": -0.29, "LAK": -0.27, "r²SCAN": -0.24, "PBEsol": -0.1}, {"member": "N", "HSE06": 3.18, "LAK": 3.18, "r²SCAN": 3.19, "PBEsol": 3.19}], "agreement": {"margin": 0.05, "all methods": {"on_each_member's_sign": {"agree": 4, "disagree": 0}, "on_each_pair's_order": {"agree": 6, "disagree": 0}}, "LAK against HSE06": {"on_each_member's_sign": {"agree": 4, "disagree": 0}, "on_each_pair's_order": {"agree": 6, "disagree": 0}, "mean_difference": 0.0925, "mean_absolute_difference_as_percent_of_the_mean_size": 2.7, "mean_absolute_difference_in_changes_between_members_as_percent_of_their_mean_size": 4.6}, "r²SCAN against HSE06": {"on_each_member's_sign": {"agree": 4, "disagree": 0}, "on_each_pair's_order": {"agree": 6, "disagree": 0}, "mean_difference": 0.055, "mean_absolute_difference_as_percent_of_the_mean_size": 1.6, "mean_absolute_difference_in_changes_between_members_as_percent_of_their_mean_size": 1.6}, "PBEsol against HSE06": {"on_each_member's_sign": {"agree": 4, "disagree": 0}, "on_each_pair's_order": {"agree": 6, "disagree": 0}, "mean_difference": 0.0575, "mean_absolute_difference_as_percent_of_the_mean_size": 3.4, "mean_absolute_difference_in_changes_between_members_as_percent_of_their_mean_size": 5.0}}}, {"quantity": "the shift of the electron barrier at the nearer interface, in eV", "methods_and_checks": ["Plane-wave PAW DFT, with waves that fade out about a cutoff of 510 eV and end at 561, a shifted 2×2×1 k-mesh and 0.2 eV of Gaussian smearing, extrapolated to none. The meta-GGA r²SCAN relaxed all the atoms, and so did the screened hybrid HSE06 for a defect that was put over 3.5 Å into the oxide. The other values, with the meta-GGA LAK's and the GGA PBEsol's, are single points on r²SCAN's structures. Each functional's last run had a search for lower electronic states, and a free spin unless a note says otherwise. A hybrid gives the oxide the widest gap of these, and is the least suited to the metal. Against 10 measured barriers for electrons, in stacks with stoichiometric interfaces, HSE06 was 1.34 eV off on average (42% of their size), mostly too low. That failed our check, as it did no better between like cases than predicting no change. Against 8 measured barriers for electrons, in stacks with oxidised interfaces, HSE06 was 0.80 eV off on average (25% of their size), mostly too low. That failed our check, as it did no better between like cases than predicting no change. A defect's shift of the barrier had the measured sign in 9 of 9 cases in HSE06, as a median over sites, though 7 of those medians were under 0.1 eV. No formation energy or size of a shift was checked. The cell is neutral, so any charge on the defect comes from the electrodes, whose Fermi level sets it. Every value is for this cell's 8.0 × 10¹³ defects per cm², with no correction to a lone defect. Inside the oxide that density favours smaller charges, lowers a positive defect's levels and raises a negative one's. No value has vibrations or temperature. In r²SCAN this glass's bands lie about 0.4 eV higher in its middle than near its faces, which a charged defect feels, and which the given edges average out. The site lies 2.0 Å from the electrode's outer plane at interface 1, where O190 had two Al and one Ta."], "members": [{"member": "C", "note": "The defect's forces on r²SCAN's structure reach 0.7 eV/Å in PBEsol, so a relaxation of its own would lower that energy.", "HSE06": 0.16, "LAK": 0.15, "r²SCAN": 0.13, "PBEsol": 0.13}, {"member": "Cl", "HSE06": -0.18, "LAK": -0.16, "r²SCAN": -0.15, "PBEsol": -0.14}, {"member": "F", "HSE06": -0.17, "LAK": -0.17, "r²SCAN": -0.16, "PBEsol": -0.14}, {"member": "N", "HSE06": 0.05, "LAK": 0.04, "r²SCAN": 0.03, "PBEsol": 0.03}], "agreement": {"margin": 0.02, "all methods": {"on_each_member's_sign": {"agree": 4, "disagree": 0}, "on_each_pair's_order": {"agree": 5, "disagree": 0, "too_close_to_tell": 1}}, "LAK against HSE06": {"on_each_member's_sign": {"agree": 4, "disagree": 0}, "on_each_pair's_order": {"agree": 5, "disagree": 0, "too_close_to_tell": 1}, "mean_difference": 0.0, "mean_absolute_difference_as_percent_of_the_mean_size": 7.1, "mean_absolute_difference_in_changes_between_members_as_percent_of_their_mean_size": 8.1}, "r²SCAN against HSE06": {"on_each_member's_sign": {"agree": 4, "disagree": 0}, "on_each_pair's_order": {"agree": 5, "disagree": 0, "too_close_to_tell": 1}, "mean_difference": -0.0025, "mean_absolute_difference_as_percent_of_the_mean_size": 16.1, "mean_absolute_difference_in_changes_between_members_as_percent_of_their_mean_size": 16.9}, "PBEsol against HSE06": {"on_each_member's_sign": {"agree": 4, "disagree": 0}, "on_each_pair's_order": {"agree": 5, "disagree": 0, "too_close_to_tell": 1}, "mean_difference": 0.005, "mean_absolute_difference_as_percent_of_the_mean_size": 21.4, "mean_absolute_difference_in_changes_between_members_as_percent_of_their_mean_size": 21.0}}}]}